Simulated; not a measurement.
{"formula": "CaMg3GeN4", "space_group": "Cm", "property": "point defect", "of": {"defect": "Sb on Ge's site"}, "method": {"name": "r²SCAN supercell at one k-point, searched from several starting structures in PBEsol, relaxed in VASP, given its energies by single points in our DFT code, corrected for its size, and set against HSE06's band edges", "program": "VASP 6.6.1 for the supercells' structures, with our DFT code for their energies, our DFT code for the band edges and the permittivity, and pydefect 0.10.1 for the correction", "known_error": "Twenty donors' levels were 0.15 eV from measured ones on average, but the seven deeper than 0.1 eV were 0.4 off and the worst 1.4; formation energies were 0.5 eV off for Schottky and Frenkel pairs, nearly all in halides, and a like calculation of neutral oxygen vacancies was 0.8 eV off. All those tests but the oxygen vacancies' had VASP's energies for the supercells, and not our DFT code's. The cells weren't relaxed again in our DFT code, which would usually change the energies only slightly."}, "notes": ["Charges from +1 to −1 were calculated, in a supercell of 72 atoms whose images lie 10.6 Å apart. There, at one mean-value k-point, away from Γ, VASP relaxed eleven defect structures with PBEsol, and then, with r²SCAN, the best at each charge that the defect held. A relaxation stops, often at its first step in the second functional, once it is predicted to gain under 4 meV more in the first or 8 meV in the second, and that gain is counted. One that runs out of steps may have up to 50 meV left. The size correction (after Kumagai and Oba) uses a static permittivity of 10.5 to 15.8 by axis.", "Only the nearest neighbours are listed, so longer bonds may be left out.", "The remaining notes are on the crystal's structure and ground state.", "The gap in r²SCAN is typically 20 to 30% too narrow, by our tests."], "caution": "Some of these results are doubtful; see the notes after them.", "structure": {"cell": {"a": 11.378, "b": 3.296, "c": 8.249, "beta": 131.99}, "sites": [["Ca", "2a", 0, 0, 0], ["Mg", "2a", 0.1413, 0, 0.7886], ["Mg", "2a", 0.3381, 0, 0.5367], ["Mg", "2a", 0.7895, 0, 0.152], ["Ge", "2a", 0.5856, 0, 0.3785], ["N", "2a", 0.1395, 0, 0.5378], ["N", "2a", 0.3815, 0, 0.1127], ["N", "2a", 0.5566, 0, 0.8377], ["N", "2a", 0.7257, 0, 0.333]], "relaxed_in": "r²SCAN", "starting_structure": "a calculated one, made by putting other elements into a structure from the Materials Project or the Crystallography Open Database and relaxing it with the learned potential PET-OMat"}, "values": {"host_band_gap_eV": 2.32, "stable_charges": null, "transition_levels": [{"charges": "+1/0", "above_valence_band_eV": null, "below_conduction_band_eV": null}], "formation_energy_with_fermi_level_at_valence_band_top_eV": {"+1": 1.03, "0": null}, "formation_energy_with_fermi_level_in_mid_gap_eV": 2.19, "growth_for_these_energies": {"chemical_potentials_from_elements_at_0_K_eV": {"Sb": -1.27, "Ge": -0.84}, "in_equilibrium_with": ["the phases into which the crystal would decompose, in its place", "solid Mg₃N₂ from the Materials Project", "solid Ca₄GeN₄ from the Materials Project", "solid MgGeN₂ from the Materials Project", "solid Ca₃GeN₃ from OQMD", "solid Ca₃SbN from the Materials Project"]}}, "ground_state": {"method": "r²SCAN", "program": "our DFT code", "energy_above_hull_meV_per_atom": 47, "magnetic_order": "none"}, "notes_on_the_results": {"notes": ["Aligned by the mean electrostatic potential, HSE06's valence-band top lies 0.59 eV below r²SCAN's, and its conduction-band bottom 0.12 eV above r²SCAN's, whose gap is 1.62 eV with the supercell's settings. Unless it is said below, a deep level stays put while those edges move, so its depth changes by that edge's shift.", "The formation energies and levels are from single points in our DFT code with r²SCAN, at the same k-point, on the structures that VASP relaxed: the perfect cell's and the defect's at charges of +1, 0 and −1. The elements' energies are our DFT code's too, as the chemical potentials are. The structures, the spins, the orbitals that decide which states count and the trapped electron's binding are VASP's. So are r²SCAN's own gap and band edges above.", "The level (+1/0) isn't settled: at a charge of 0, the search for a trapped electron found only one that has at most a quarter of its orbital on any one atom, and whose depth this method can't give. Such a carrier can still be a small polaron that one atom shares with its neighbours. By r²SCAN or r²SCAN+rVV10, with the self-interaction taken out, most that we examined had over two thirds of their orbital on seven atoms. Whatever that state's energy, the charges +1 and −1 cross 1.61 eV above the valence-band top and 0.71 eV below the conduction-band bottom, so the donor level is at least that deep.", "At a charge of +1, it has 4 N at 1.97 to 2.03 Å, where Ge had 4 N at 1.84 to 1.93 Å. At a charge of −1, it has 4 N at 2.10 to 2.34 Å, where Ge had 4 N at 1.84 to 1.93 Å, and lies 0.4 Å off the site.", "By these energies the crystal can't form from N₂ at 1000 K and 1 bar (−1.03 eV for N), so, of the growths that its competing phases allow, the one that needs the least of that gas is taken, whether or not it is the best. These energies put the crystal 23 meV per atom above its competing phases of other formulas, which is within the functional's error, so it is taken as level with them, which narrows the chemical potentials' range or fixes them.", "These further numbers aren't settled. A state at a charge of 0 isn't counted, since a carrier might trap itself more deeply. If it is counted, then by r²SCAN's own states, at +1, 0 and −1, (+1/0) lies 0.77 eV below the conduction-band bottom, and (0/−1) lies 0.66 eV below the conduction-band bottom. At a charge of 0 the search for a trapped electron found one that is bound by 1.08 eV, but only 22% of it lies on its leading atom. The distortion that traps the electron costs 0.81 eV, so that its light would peak at 0.43 eV.", "Whether a charge more negative than 0 is stable isn't known, since that turns on an energy that this method can't give.", "These numbers aren't settled, and are only for information. The charges that came out stable are +1 and −1. With the Fermi level at the valence-band top, the formation energy came out at 3.33 eV or less at a charge of 0 and 4.25 eV at −1. A bound isn't a run's energy, but that of the next charge with a weakly bound carrier added. Counted from the valence-band top, the runs put the level (+1/−1) at 1.61 eV.", "The remaining notes are on the crystal's structure and ground state.", "The crystal lies 47 meV per atom above another structure of this formula, one built by analogy with a form of CaMg₃SiN₄, in space group I4_1/a."]}, "run_times": {"this_property": ["Our DFT code, r²SCAN single point (9 atoms, 81 k-points): 13 s on 4 vCPUs (Intel Xeon).", "Our DFT code, HSE06 single point with band energies (9 atoms, 81 k-points, bands at 2 k-points): 62 s on 16 vCPUs (Intel Xeon).", "Our DFT code, r²SCAN single point with band energies (9 atoms, 192 k-points, bands at 4 k-points): 18 s on 4 vCPUs (Intel Xeon).", "Our DFT code, r²SCAN DFPT Γ-point phonons, permittivity and Born charges with their ground state (9 atoms, 144 k-points, further k-points of its own for the field's response): 4.3 min on 4 vCPUs (Intel Xeon Platinum 8259CL).", "pydefect, finite-size charge corrections, 14 runs: 2 to 3 s each on 4 vCPUs, summing to 29 s.", "Our DFT code, r²SCAN single point, 4 runs (72 atoms, 1 k-point): from 16 s (charged cell) to 37 s (spin-polarised) on 4 vCPUs (Intel Xeon), summing to 1.7 min.", "Its runs, timed or not, include those on the perfect crystal, and any on an element, but not those behind its hull of competing phases."]}}